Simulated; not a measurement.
{"material": "Pt₂Ga₃ on Si(111)", "family": "metallic compounds on silicon and germanium", "design": {"semiconductor": "Si", "face": "(111)", "contact": "Pt2Ga3"}, "name": "Pt₂Ga₃ on Si(111)", "semiconductor": "Si", "semiconductor_face": "(111)", "contact": "Pt2Ga3", "contact_structure": "relaxed from COD 7221119", "contact_space_group": "P-3m1", "spin": "none, so any magnetic order is left out", "terminating_element": null, "segregated_element": null, "method": "Periodic cells of alternating semiconductor and contact, each with two interfaces and its own orientation of the contact, which takes the strain. The learned potential PET-MAD chose each cell's endings and arrangement. Our DFT code then relaxed all but the semiconductor's middle in r²SCAN (PAW, 480 eV). A barrier joins r²SCAN's Fermi level to the bulk's HSE06 band edges through the electrostatic potential in that middle, with spin–orbit coupling in the valence edge. It and the interface energy are means of the cell's two interfaces. The interface energy is against the bulk semiconductor and the strained contact, whose strain energy is the learned potential's, at the chemical potentials given, which are in the middle of any range that is left free, and against the pure element for any added atoms. That with no reservoir has each cell at the potentials that favour it least, of those that the two crystals allow. A relaxation has settled once its forces are under 0.12 eV/Å and the next step promises under 0.03 eV, or once they are under 0.35 eV/Å and two steps have gained under 0.03 eV.", "check_against_measurements": {"summary": "This method failed its comparison with measurements on such contacts. Against published barriers of 12 compound contacts on Si and Ge, half of them sputtered nitrides and most with one reading, it was 0.30 eV off (root mean square). The difference between two contacts was 0.36 eV off, which is worse than the 0.26 eV of predicting none, and had the right sign in only 7 of 18 pairs that differ by 0.2 eV or more. Three of the nitrides, including the worst miss, had an amorphous layer at the interface, which the calculation lacks, but it fails without them too. SiGe and interface energies are unchecked. So these values are this method's, and aren't known to be a real contact's.", "properties": {}}, "notes": ["every interface is clean and at 0 K; the search lets the outer 3 to 4 Å of each crystal mix, which for a reactive metal can take up most or all of the contact, as that may be only 11 Å thick", "the search is short and can miss the lowest arrangement, and the barriers have no image lowering or band bending", "the k-mesh is shifted to leave out the zone's centre, so states at a band's very edge aren't sampled; a negative barrier means that the Fermi level lies in the band, and its size is rough", "VASP supplied the band edges' small steps from the k-mesh to the true extrema, and the spin–orbit shift"], "electron_barrier_eV": 0.72, "hole_barrier_eV": 0.4, "hse06_band_gap_eV": 1.12, "interface_energy_J_per_m2": 0.6, "interface_energy_with_no_reservoir_J_per_m2": 1.01, "values_are": "means over the cells", "cells_without_a_result": 0, "barrier_standard_error_eV": 0.07, "barrier_standard_error_is": "from the 0.14 eV by which such a contact's cells usually scatter", "chemical_potentials_against_the_elements_eV": {"Si": 0.0, "Pt": -0.8, "Ga": -0.54}, "cells": [{"contact_face": "(0001)", "contact_strains_percent": [4.6, 4.6], "area_angstrom2": 51.3, "formula": "Ga21Pt21Si59", "electron_barrier_eV": 0.63, "hole_barrier_eV": 0.49, "interface_energy_J_per_m2": 0.29, "rough_electron_barriers_at_the_semiconductors_upper_and_lower_faces_from_the_field_in_its_middle_eV": [0.42, 0.83], "k_mesh": [4, 4, 1], "largest_force_eV_per_angstrom": 0.053, "relaxation_settled": true, "thickest_mixed_layer_angstrom": 0.9, "contact_atoms": 42, "contact_atoms_over_3.6_angstrom_from_the_semiconductors": 22, "structure_from_the_learned_potential": {"lattice_angstrom": [[7.693, 0.0, 0.0], [-3.846, 6.662, 0.0], [-3.4, 0.278, 36.556]], "species": ["Ga", "Ga", "Ga", "Pt", "Pt", "Pt", "Ga", "Ga", "Ga", "Si", "Si", "Si", "Pt", "Pt", "Pt", "Pt", "Si", "Si", "Si", "Si", "Si", "Si", "Si", "Si", "Si", "Si", "Si", "Si", "Si", "Si", "Si", "Si", "Si", "Si", "Si", "Si", "Si", "Si", "Si", "Si", "Si", "Si", "Si", "Si", "Si", "Si", "Si", "Si", "Si", "Si", "Si", "Si", "Si", "Si", "Si", "Si", "Si", "Si", "Si", "Si", "Si", "Si", "Si", "Si", "Si", "Si", "Si", "Si", "Si", "Si", "Pt", "Pt", "Pt", "Pt", "Pt", "Si", "Si", "Ga", "Ga", "Ga", "Pt", "Pt", "Pt", "Ga", "Ga", "Ga", "Ga", "Ga", "Ga", "Pt", "Pt", "Pt", "Ga", "Ga", "Ga", "Pt", "Pt", "Pt", "Ga", "Ga", "Ga"], "cartesian_positions_angstrom": [[-0.834, 4.43, -14.502], [6.823, 0.16, -14.463], [2.771, 2.241, -14.468], [5.522, 2.265, -13.603], [1.684, 4.63, -13.633], [-2.251, 6.699, -13.409], [4.196, 4.42, -13.437], [0.301, 6.718, -13.177], [0.376, 2.382, -12.934], [2.502, 5.276, -11.33], [5.452, 1.337, -11.283], [-2.243, 5.355, -11.261], [3.919, 3.37, -11.034], [0.11, 0.545, -10.736], [3.146, 0.617, -10.728], [-0.898, 3.317, -10.659], [1.645, 2.636, -10.317], [0.399, 5.246, -10.308], [5.82, 3.308, -8.39], [3.835, 6.684, -8.381], [3.837, 0.038, -8.314], [1.91, 3.286, -8.092], [3.888, 4.44, -7.539], [5.785, 1.108, -7.498], [-0.03, 4.44, -7.446], [1.886, 1.047, -7.418], [1.923, 1.11, -5.104], [0.0, 4.442, -5.104], [5.77, 1.11, -5.104], [3.846, 4.442, -5.104], [3.846, 2.221, -4.318], [1.923, 5.552, -4.318], [0.0, 2.221, -4.318], [-1.923, 5.552, -4.318], [3.846, 2.221, -1.963], [1.923, 5.552, -1.963], [0.0, 2.221, -1.963], [-1.923, 5.552, -1.963], [-1.923, 3.331, -1.178], [-3.846, 6.662, -1.178], [1.923, 3.331, -1.178], [0.0, 6.662, -1.178], [-1.923, 3.331, 1.178], [-3.846, 6.662, 1.178], [1.923, 3.331, 1.178], [0.0, 6.662, 1.178], [0.0, 4.442, 1.963], [1.923, 1.11, 1.963], [3.846, 4.442, 1.963], [5.77, 1.11, 1.963], [0.0, 4.442, 4.318], [1.923, 1.11, 4.318], [3.846, 4.442, 4.318], [5.77, 1.11, 4.318], [1.923, 5.552, 5.104], [3.846, 2.221, 5.104], [-1.923, 5.552, 5.104], [0.0, 2.221, 5.104], [-0.067, 2.183, 7.437], [1.949, 5.592, 7.443], [3.87, 2.22, 7.481], [-1.915, 5.567, 7.496], [1.865, 3.331, 8.03], [0.025, 6.658, 8.285], [-1.921, 3.36, 8.324], [0.018, -0.001, 8.345], [1.593, 3.356, 10.29], [0.371, 6.526, 10.617], [-1.874, 3.321, 10.71], [7.585, 0.098, 10.74], [3.527, 2.792, 11.518], [2.057, 5.141, 11.659], [5.744, 1.254, 11.713], [0.686, 2.006, 11.895], [-0.799, 4.947, 12.06], [4.479, 4.953, 12.178], [2.622, 0.695, 12.326], [4.635, 2.478, 13.965], [0.896, 4.751, 14.009], [0.689, 0.454, 14.158], [3.446, 4.818, 14.405], [-0.54, 2.64, 14.469], [3.308, 0.256, 14.555], [5.86, 0.335, 15.374], [2.101, 2.629, 15.385], [-1.778, 4.744, 15.394], [-0.52, 2.562, 16.947], [3.375, 4.795, 16.931], [3.344, 0.374, 17.006], [-1.782, 4.786, 17.938], [5.939, 0.352, 17.893], [2.053, 2.586, 17.907], [0.785, 4.796, 18.673], [0.795, 0.346, 18.732], [4.631, 2.578, 18.786], [-0.505, 2.517, 19.56], [3.322, 4.819, 19.542], [3.392, 0.372, 19.564], [-1.732, 4.798, 20.474], [5.929, 0.306, 20.567], [2.026, 2.567, 20.486]]}, "structure_relaxed_in_r2scan": {"lattice_angstrom": [[7.693, 0.0, 0.0], [-3.846, 6.662, 0.0], [-3.32, 0.318, 36.554]], "species": ["Ga", "Ga", "Ga", "Pt", "Pt", "Pt", "Ga", "Ga", "Ga", "Si", "Si", "Si", "Pt", "Pt", "Pt", "Pt", "Si", "Si", "Si", "Si", "Si", "Si", "Si", "Si", "Si", "Si", "Si", "Si", "Si", "Si", "Si", "Si", "Si", "Si", "Si", "Si", "Si", "Si", "Si", "Si", "Si", "Si", "Si", "Si", "Si", "Si", "Si", "Si", "Si", "Si", "Si", "Si", "Si", "Si", "Si", "Si", "Si", "Si", "Si", "Si", "Si", "Si", "Si", "Si", "Si", "Si", "Si", "Si", "Si", "Si", "Pt", "Pt", "Pt", "Pt", "Pt", "Si", "Si", "Ga", "Ga", "Ga", "Pt", "Pt", "Pt", "Ga", "Ga", "Ga", "Ga", "Ga", "Ga", "Pt", "Pt", "Pt", "Ga", "Ga", "Ga", "Pt", "Pt", "Pt", "Ga", "Ga", "Ga"], "cartesian_positions_angstrom": [[-0.896, 4.506, -14.485], [6.802, 0.161, -14.463], [2.78, 2.269, -14.453], [5.517, 2.262, -13.568], [1.627, 4.633, -13.572], [-2.281, 6.668, -13.41], [4.142, 4.386, -13.39], [0.278, 6.732, -13.161], [0.365, 2.333, -12.975], [2.579, 5.297, -11.263], [5.479, 1.374, -11.256], [-2.231, 5.377, -11.249], [3.954, 3.384, -11.028], [0.129, 0.561, -10.712], [3.223, 0.635, -10.696], [-0.876, 3.32, -10.677], [1.697, 2.606, -10.29], [0.448, 5.227, -10.414], [5.825, 3.273, -8.39], [3.815, 6.665, -8.36], [3.812, 0.034, -8.328], [1.907, 3.266, -8.071], [3.89, 4.418, -7.548], [5.761, 1.086, -7.489], [-0.034, 4.425, -7.457], [1.867, 1.034, -7.403], [1.923, 1.11, -5.104], [0.0, 4.442, -5.104], [5.77, 1.11, -5.104], [3.846, 4.442, -5.104], [3.846, 2.221, -4.318], [1.923, 5.552, -4.318], [0.0, 2.221, -4.318], [-1.923, 5.552, -4.318], [3.846, 2.221, -1.963], [1.923, 5.552, -1.963], [0.0, 2.221, -1.963], [-1.923, 5.552, -1.963], [-1.923, 3.331, -1.178], [-3.846, 6.662, -1.178], [1.923, 3.331, -1.178], [0.0, 6.662, -1.178], [-1.923, 3.331, 1.178], [-3.846, 6.662, 1.178], [1.923, 3.331, 1.178], [0.0, 6.662, 1.178], [0.0, 4.442, 1.963], [1.923, 1.11, 1.963], [3.846, 4.442, 1.963], [5.77, 1.11, 1.963], [0.0, 4.442, 4.318], [1.923, 1.11, 4.318], [3.846, 4.442, 4.318], [5.77, 1.11, 4.318], [1.923, 5.552, 5.104], [3.846, 2.221, 5.104], [-1.923, 5.552, 5.104], [0.0, 2.221, 5.104], [-0.062, 2.18, 7.437], [1.943, 5.57, 7.448], [3.901, 2.208, 7.501], [-1.918, 5.555, 7.475], [1.889, 3.303, 8.029], [0.013, 6.634, 8.272], [-1.896, 3.372, 8.346], [0.016, -0.014, 8.32], [1.572, 3.366, 10.277], [0.288, 6.466, 10.607], [-1.752, 3.342, 10.738], [7.607, 0.08, 10.696], [3.549, 2.812, 11.473], [1.983, 5.114, 11.706], [5.721, 1.203, 11.519], [0.635, 2.014, 11.879], [-0.877, 5.041, 12.16], [4.426, 4.97, 12.145], [2.613, 0.786, 12.326], [4.643, 2.451, 13.898], [0.905, 4.765, 14.034], [0.65, 0.53, 14.132], [3.46, 4.863, 14.396], [-0.559, 2.718, 14.503], [3.25, 0.263, 14.56], [5.827, 0.318, 15.402], [2.078, 2.629, 15.421], [-1.84, 4.74, 15.45], [-0.513, 2.562, 16.977], [3.344, 4.8, 16.938], [3.354, 0.362, 17.02], [-1.776, 4.78, 17.961], [5.933, 0.349, 17.918], [2.056, 2.566, 17.939], [0.803, 4.809, 18.735], [0.808, 0.373, 18.763], [4.634, 2.582, 18.713], [-0.463, 2.592, 19.584], [3.369, 4.883, 19.544], [3.367, 0.355, 19.582], [-1.749, 4.781, 20.512], [5.952, 0.378, 20.569], [2.09, 2.612, 20.505]]}}, {"contact_face": "(10-10)", "contact_strains_percent": [3.8, -2.9], "area_angstrom2": 89.7, "formula": "Ga41Pt32Si112", "electron_barrier_eV": 0.67, "hole_barrier_eV": 0.45, "interface_energy_J_per_m2": 0.65, "rough_electron_barriers_at_the_semiconductors_upper_and_lower_faces_from_the_field_in_its_middle_eV": [0.62, 0.72], "k_mesh": [4, 4, 1], "largest_force_eV_per_angstrom": 0.079, "relaxation_settled": true, "thickest_mixed_layer_angstrom": 0.2, "contact_atoms": 73, "contact_atoms_over_3.6_angstrom_from_the_semiconductors": 46, "structure_from_the_learned_potential": {"lattice_angstrom": [[-1.923, 9.993, 0.0], [-7.693, -6.662, 0.0], [-2.505, -1.956, 38.468]], "species": ["Ga", "Ga", "Ga", "Ga", "Pt", "Pt", "Ga", "Ga", "Ga", "Ga", "Pt", "Pt", "Ga", "Ga", "Ga", "Pt", "Pt", "Pt", "Pt", "Si", "Si", "Si", "Si", "Si", "Si", "Si", "Si", "Si", "Si", "Si", "Si", "Si", "Si", "Si", "Si", "Si", "Si", "Si", "Si", "Si", "Si", "Si", "Si", "Si", "Si", "Si", "Si", "Si", "Si", "Si", "Si", "Si", "Si", "Si", "Si", "Si", "Si", "Si", "Si", "Si", "Si", "Si", "Si", "Si", "Si", "Si", "Si", "Si", "Si", "Si", "Si", "Si", "Si", "Si", "Si", "Si", "Si", "Si", "Si", "Si", "Si", "Si", "Si", "Si", "Si", "Si", "Si", "Si", "Si", "Si", "Si", "Si", "Si", "Si", "Si", "Si", "Si", "Si", "Si", "Si", "Si", "Si", "Si", "Si", "Si", "Si", "Si", "Si", "Si", "Si", "Si", "Si", "Si", "Si", "Si", "Si", "Si", "Si", "Si", "Si", "Si", "Si", "Si", "Si", "Si", "Si", "Si", "Si", "Si", "Si", "Pt", "Si", "Pt", "Pt", "Pt", "Ga", "Ga", "Pt", "Pt", "Ga", "Ga", "Pt", "Pt", "Ga", "Ga", "Ga", "Ga", "Ga", "Ga", "Pt", "Pt", "Pt", "Pt", "Ga", "Ga", "Ga", "Ga", "Ga", "Ga", "Ga", "Ga", "Pt", "Pt", "Pt", "Pt", "Ga", "Ga", "Ga", "Ga", "Pt", "Pt", "Pt", "Pt", "Ga", "Ga", "Ga", "Ga", "Ga", "Ga", "Ga", "Ga", "Pt", "Pt", "Pt", "Pt"], "cartesian_positions_angstrom": [[-6.942, -1.395, -16.032], [-5.461, 2.772, -15.962], [-0.46, 1.084, -15.939], [-3.794, 6.869, -15.821], [-0.758, 3.491, -14.803], [-6.974, 1.066, -14.75], [-1.637, 8.466, -14.587], [-4.478, 0.119, -14.568], [-3.133, 4.295, -14.562], [-6.013, -4.044, -14.475], [-2.129, -0.806, -14.125], [-5.71, 5.01, -13.85], [-3.865, -2.511, -13.744], [-2.282, 1.72, -13.737], [-8.507, -0.817, -13.679], [-6.126, -1.576, -13.698], [-4.636, 2.45, -13.633], [-7.554, -5.763, -13.509], [-3.179, 6.559, -13.393], [-7.242, 3.101, -13.445], [-1.906, -1.057, -11.664], [-7.653, -4.473, -11.466], [-5.744, 5.469, -11.479], [-1.941, 5.624, -11.376], [-5.764, -1.148, -11.405], [-3.872, 2.224, -11.381], [-7.616, 2.302, -11.255], [-1.899, 3.344, -10.696], [-3.893, 6.734, -10.696], [-3.82, -0.02, -10.66], [-5.739, -3.369, -10.634], [-0.024, -0.002, -10.619], [-7.655, 0.024, -10.604], [-5.701, 3.354, -10.442], [-1.905, 3.342, -8.305], [-3.851, 6.686, -8.288], [-3.829, -0.017, -8.285], [-5.762, -3.357, -8.264], [-0.027, -0.009, -8.247], [-7.686, 0.01, -8.242], [-5.746, 3.347, -8.131], [-7.679, -2.224, -7.475], [-1.93, 1.123, -7.47], [-3.848, -2.228, -7.467], [-1.928, 7.771, -7.464], [-3.809, 4.469, -7.462], [-5.748, 1.097, -7.457], [-7.712, 4.431, -7.449], [-7.693, -2.221, -5.104], [-1.923, 7.773, -5.104], [-5.77, 1.11, -5.104], [-7.693, 4.442, -5.104], [-1.923, 1.11, -5.104], [-3.846, 4.442, -5.104], [-3.846, -2.221, -5.104], [-5.77, -1.11, -4.318], [-7.693, 2.221, -4.318], [-3.846, 2.221, -4.318], [-5.77, 5.552, -4.318], [-7.693, -4.442, -4.318], [-1.923, 5.552, -4.318], [-1.923, -1.11, -4.318], [-5.77, -1.11, -1.963], [-7.693, 2.221, -1.963], [-3.846, 2.221, -1.963], [-5.77, 5.552, -1.963], [-7.693, -4.442, -1.963], [-1.923, 5.552, -1.963], [-1.923, -1.11, -1.963], [-3.846, 0.0, -1.178], [-5.77, 3.331, -1.178], [-1.923, 3.331, -1.178], [-3.846, 6.662, -1.178], [-5.77, -3.331, -1.178], [-7.693, 0.0, -1.178], [-1.923, 9.993, -1.178], [-3.846, 0.0, 1.178], [-5.77, 3.331, 1.178], [-1.923, 3.331, 1.178], [-3.846, 6.662, 1.178], [-5.77, -3.331, 1.178], [-7.693, 0.0, 1.178], [-1.923, 9.993, 1.178], [-1.923, 1.11, 1.963], [-3.846, 4.442, 1.963], [-7.693, -2.221, 1.963], [-1.923, 7.773, 1.963], [-3.846, -2.221, 1.963], [-5.77, 1.11, 1.963], [-7.693, 4.442, 1.963], [-1.923, 1.11, 4.318], [-3.846, 4.442, 4.318], [-7.693, -2.221, 4.318], [-1.923, 7.773, 4.318], [-3.846, -2.221, 4.318], [-5.77, 1.11, 4.318], [-7.693, 4.442, 4.318], [-7.693, -4.442, 5.104], [-1.923, 5.552, 5.104], [-5.77, -1.11, 5.104], [-7.693, 2.221, 5.104], [-1.923, -1.11, 5.104], [-3.846, 2.221, 5.104], [-5.77, 5.552, 5.104], [-7.68, -4.42, 7.44], [-7.72, 2.217, 7.447], [-1.924, -1.069, 7.455], [-5.812, 5.531, 7.459], [-1.919, 5.565, 7.474], [-3.867, 2.227, 7.48], [-5.79, -1.142, 7.488], [-3.886, 6.684, 8.135], [-1.915, 3.324, 8.224], [-3.881, -0.005, 8.255], [-7.681, -6.614, 8.242], [-5.816, 3.302, 8.257], [-7.68, 0.019, 8.29], [-5.781, -3.354, 8.338], [-3.889, 6.644, 10.437], [-3.58, -0.215, 10.564], [-1.818, 3.254, 10.579], [-9.437, 3.457, 10.594], [-5.886, 3.249, 10.627], [-7.645, 0.034, 10.682], [-5.775, -3.463, 10.744], [-3.844, 4.37, 10.97], [-2.004, 7.842, 11.071], [-7.69, -2.17, 11.493], [-1.811, 1.048, 11.459], [-3.798, -2.434, 11.58], [-7.614, 4.415, 11.832], [-5.988, 1.236, 11.994], [-4.18, -0.18, 12.838], [-8.524, 0.807, 13.028], [-2.747, 3.803, 13.014], [-5.187, 4.594, 13.115], [-7.236, -4.23, 13.353], [-7.961, -1.878, 13.898], [-1.708, 1.15, 13.863], [-9.241, 3.038, 13.891], [-2.824, 6.239, 13.855], [-5.29, 6.987, 13.946], [-6.631, 2.696, 13.988], [-4.228, 2.016, 14.113], [-5.566, -1.701, 14.212], [-2.807, -0.801, 15.036], [-6.788, 5.074, 15.184], [-1.878, 3.362, 15.308], [-7.731, 0.666, 15.308], [-4.754, -2.704, 16.522], [-8.097, 3.231, 16.48], [-3.253, 1.514, 16.492], [-1.814, 5.702, 16.408], [-7.095, -1.933, 16.521], [-0.779, 0.741, 16.439], [-5.608, 2.38, 16.499], [-4.191, 6.492, 16.377], [-6.365, -4.422, 17.762], [-2.036, 8.099, 17.547], [-4.915, -0.273, 17.602], [-3.48, 3.962, 17.637], [-1.01, 3.063, 17.73], [-2.469, -1.109, 17.567], [-7.23, 0.591, 17.72], [-5.806, 4.736, 17.706], [-7.383, 2.957, 18.931], [-1.067, 5.43, 18.885], [-3.971, -2.908, 18.935], [-2.56, 1.24, 18.913], [-5.383, -4.756, 20.252], [-8.764, 1.077, 20.118], [-3.937, -0.603, 20.143], [-2.556, 3.603, 20.096], [-7.71, -3.953, 20.169], [-3.366, 8.603, 20.01], [-6.271, 0.185, 20.138], [-4.86, 4.404, 20.131], [-8.957, 3.493, 21.557], [-2.749, 6.043, 21.322], [-5.597, -2.365, 21.5], [-4.221, 1.814, 21.324], [-1.635, 0.943, 21.266], [-5.112, 6.836, 21.43], [-7.918, -1.573, 21.3], [-6.573, 2.656, 21.431]]}, "structure_relaxed_in_r2scan": {"lattice_angstrom": [[-1.923, 9.993, 0.0], [-7.693, -6.662, 0.0], [-2.508, -1.962, 38.481]], "species": ["Ga", "Ga", "Ga", "Ga", "Pt", "Pt", "Ga", "Ga", "Ga", "Ga", "Pt", "Pt", "Ga", "Ga", "Ga", "Pt", "Pt", "Pt", "Pt", "Si", "Si", "Si", "Si", "Si", "Si", "Si", "Si", "Si", "Si", "Si", "Si", "Si", "Si", "Si", "Si", "Si", "Si", "Si", "Si", "Si", "Si", "Si", "Si", "Si", "Si", "Si", "Si", "Si", "Si", "Si", "Si", "Si", "Si", "Si", "Si", "Si", "Si", "Si", "Si", "Si", "Si", "Si", "Si", "Si", "Si", "Si", "Si", "Si", "Si", "Si", "Si", "Si", "Si", "Si", "Si", "Si", "Si", "Si", "Si", "Si", "Si", "Si", "Si", "Si", "Si", "Si", "Si", "Si", "Si", "Si", "Si", "Si", "Si", "Si", "Si", "Si", "Si", "Si", "Si", "Si", "Si", "Si", "Si", "Si", "Si", "Si", "Si", "Si", "Si", "Si", "Si", "Si", "Si", "Si", "Si", "Si", "Si", "Si", "Si", "Si", "Si", "Si", "Si", "Si", "Si", "Si", "Si", "Si", "Si", "Si", "Pt", "Si", "Pt", "Pt", "Pt", "Ga", "Ga", "Pt", "Pt", "Ga", "Ga", "Pt", "Pt", "Ga", "Ga", "Ga", "Ga", "Ga", "Ga", "Pt", "Pt", "Pt", "Pt", "Ga", "Ga", "Ga", "Ga", "Ga", "Ga", "Ga", "Ga", "Pt", "Pt", "Pt", "Pt", "Ga", "Ga", "Ga", "Ga", "Pt", "Pt", "Pt", "Pt", "Ga", "Ga", "Ga", "Ga", "Ga", "Ga", "Ga", "Ga", "Pt", "Pt", "Pt", "Pt"], "cartesian_positions_angstrom": [[-6.948, -1.395, -16.021], [-5.519, 2.846, -15.917], [-0.541, 1.092, -15.963], [-3.848, 6.91, -15.802], [-0.769, 3.48, -14.803], [-6.957, 1.088, -14.735], [-1.644, 8.442, -14.598], [-4.443, 0.094, -14.616], [-3.14, 4.27, -14.555], [-6.0, -4.032, -14.56], [-2.115, -0.842, -14.08], [-5.71, 4.965, -13.905], [-3.873, -2.542, -13.757], [-2.266, 1.699, -13.678], [-8.484, -0.832, -13.651], [-6.1, -1.575, -13.698], [-4.609, 2.389, -13.61], [-7.534, -5.738, -13.551], [-3.164, 6.526, -13.376], [-7.292, 3.117, -13.464], [-1.92, -1.066, -11.621], [-7.657, -4.492, -11.451], [-5.728, 5.474, -11.504], [-1.94, 5.608, -11.363], [-5.769, -1.141, -11.39], [-3.88, 2.211, -11.346], [-7.634, 2.302, -11.262], [-1.898, 3.328, -10.687], [-3.896, 6.716, -10.666], [-3.827, -0.028, -10.636], [-5.736, -3.373, -10.653], [-0.03, -0.025, -10.59], [-7.652, 0.028, -10.608], [-5.718, 3.361, -10.453], [-1.906, 3.344, -8.297], [-3.849, 6.691, -8.269], [-3.832, -0.014, -8.269], [-5.758, -3.358, -8.274], [-0.029, -0.005, -8.227], [-7.69, 0.023, -8.245], [-5.753, 3.354, -8.14], [-7.676, -2.218, -7.484], [-1.933, 1.126, -7.464], [-3.852, -2.226, -7.465], [-1.926, 7.775, -7.455], [-3.811, 4.468, -7.464], [-5.75, 1.105, -7.461], [-7.714, 4.437, -7.448], [-7.693, -2.221, -5.104], [-1.923, 7.773, -5.104], [-5.77, 1.11, -5.104], [-7.693, 4.442, -5.104], [-1.923, 1.11, -5.104], [-3.846, 4.442, -5.104], [-3.846, -2.221, -5.104], [-5.77, -1.11, -4.318], [-7.693, 2.221, -4.318], [-3.846, 2.221, -4.318], [-5.77, 5.552, -4.318], [-7.693, -4.442, -4.318], [-1.923, 5.552, -4.318], [-1.923, -1.11, -4.318], [-5.77, -1.11, -1.963], [-7.693, 2.221, -1.963], [-3.846, 2.221, -1.963], [-5.77, 5.552, -1.963], [-7.693, -4.442, -1.963], [-1.923, 5.552, -1.963], [-1.923, -1.11, -1.963], [-3.846, 0.0, -1.178], [-5.77, 3.331, -1.178], [-1.923, 3.331, -1.178], [-3.846, 6.662, -1.178], [-5.77, -3.331, -1.178], [-7.693, 0.0, -1.178], [-1.923, 9.993, -1.178], [-3.846, 0.0, 1.178], [-5.77, 3.331, 1.178], [-1.923, 3.331, 1.178], [-3.846, 6.662, 1.178], [-5.77, -3.331, 1.178], [-7.693, 0.0, 1.178], [-1.923, 9.993, 1.178], [-1.923, 1.11, 1.963], [-3.846, 4.442, 1.963], [-7.693, -2.221, 1.963], [-1.923, 7.773, 1.963], [-3.846, -2.221, 1.963], [-5.77, 1.11, 1.963], [-7.693, 4.442, 1.963], [-1.923, 1.11, 4.318], [-3.846, 4.442, 4.318], [-7.693, -2.221, 4.318], [-1.923, 7.773, 4.318], [-3.846, -2.221, 4.318], [-5.77, 1.11, 4.318], [-7.693, 4.442, 4.318], [-7.693, -4.442, 5.104], [-1.923, 5.552, 5.104], [-5.77, -1.11, 5.104], [-7.693, 2.221, 5.104], [-1.923, -1.11, 5.104], [-3.846, 2.221, 5.104], [-5.77, 5.552, 5.104], [-7.672, -4.419, 7.43], [-7.709, 2.227, 7.444], [-1.917, -1.071, 7.459], [-5.806, 5.544, 7.46], [-1.91, 5.568, 7.472], [-3.859, 2.229, 7.475], [-5.79, -1.135, 7.488], [-3.873, 6.686, 8.14], [-1.903, 3.322, 8.203], [-3.876, -0.004, 8.255], [-7.673, -6.608, 8.242], [-5.799, 3.316, 8.254], [-7.675, 0.033, 8.291], [-5.783, -3.347, 8.34], [-3.89, 6.656, 10.448], [-3.504, -0.263, 10.55], [-1.807, 3.253, 10.547], [-9.44, 3.463, 10.587], [-5.86, 3.242, 10.608], [-7.623, 0.037, 10.685], [-5.785, -3.46, 10.729], [-3.82, 4.368, 10.961], [-1.991, 7.845, 11.075], [-7.69, -2.169, 11.478], [-1.8, 1.068, 11.463], [-3.817, -2.452, 11.609], [-7.594, 4.411, 11.823], [-5.995, 1.263, 12.0], [-4.196, -0.17, 12.813], [-8.581, 0.781, 13.069], [-2.759, 3.793, 13.027], [-5.184, 4.568, 13.118], [-7.21, -4.25, 13.4], [-7.953, -1.913, 13.88], [-1.697, 1.148, 13.865], [-9.23, 3.046, 13.911], [-2.848, 6.208, 13.882], [-5.305, 6.947, 13.966], [-6.633, 2.665, 13.973], [-4.224, 1.979, 14.127], [-5.561, -1.737, 14.178], [-2.902, -0.776, 15.05], [-6.74, 5.056, 15.203], [-1.86, 3.354, 15.328], [-7.791, 0.717, 15.354], [-4.757, -2.712, 16.51], [-8.066, 3.261, 16.452], [-3.228, 1.524, 16.479], [-1.795, 5.68, 16.398], [-7.101, -1.958, 16.487], [-0.776, 0.718, 16.417], [-5.599, 2.366, 16.499], [-4.175, 6.492, 16.372], [-6.367, -4.414, 17.755], [-2.022, 8.1, 17.568], [-4.922, -0.276, 17.637], [-3.478, 3.967, 17.654], [-1.018, 3.067, 17.763], [-2.468, -1.135, 17.557], [-7.232, 0.624, 17.752], [-5.809, 4.734, 17.746], [-7.389, 2.96, 18.944], [-1.02, 5.427, 18.903], [-3.952, -2.906, 18.94], [-2.527, 1.228, 18.9], [-5.404, -4.758, 20.242], [-8.777, 1.084, 20.148], [-3.95, -0.578, 20.121], [-2.57, 3.605, 20.12], [-7.738, -3.949, 20.178], [-3.394, 8.599, 20.035], [-6.297, 0.205, 20.179], [-4.885, 4.395, 20.159], [-8.978, 3.494, 21.533], [-2.749, 6.04, 21.344], [-5.605, -2.372, 21.447], [-4.23, 1.827, 21.347], [-1.676, 0.944, 21.285], [-5.124, 6.821, 21.465], [-7.929, -1.554, 21.348], [-6.586, 2.684, 21.509]]}}, {"contact_face": "(10-10)", "contact_strains_percent": [3.8, -2.9], "area_angstrom2": 89.7, "formula": "Ga43Pt32Si113", "electron_barrier_eV": 0.77, "hole_barrier_eV": 0.35, "interface_energy_J_per_m2": 0.67, "k_mesh": [4, 4, 1], "largest_force_eV_per_angstrom": 0.103, "relaxation_settled": true, "thickest_mixed_layer_angstrom": 0.0, "contact_atoms": 75, "contact_atoms_over_3.6_angstrom_from_the_semiconductors": 51, "structure_from_the_learned_potential": {"lattice_angstrom": [[-1.923, 9.993, 0.0], [-7.693, -6.662, 0.0], [-2.926, -6.968, 39.264]], "species": ["Ga", "Ga", "Ga", "Ga", "Pt", "Pt", "Ga", "Ga", "Ga", "Ga", "Pt", "Ga", "Pt", "Ga", "Pt", "Pt", "Pt", "Pt", "Ga", "Si", "Si", "Si", "Si", "Si", "Si", "Si", "Si", "Si", "Si", "Si", "Si", "Si", "Si", "Si", "Si", "Si", "Si", "Si", "Si", "Si", "Si", "Si", "Si", "Si", "Si", "Si", "Si", "Si", "Si", "Si", "Si", "Si", "Si", "Si", "Si", "Si", "Si", "Si", "Si", "Si", "Si", "Si", "Si", "Si", "Si", "Si", "Si", "Si", "Si", "Si", "Si", "Si", "Si", "Si", "Si", "Si", "Si", "Si", "Si", "Si", "Si", "Si", "Si", "Si", "Si", "Si", "Si", "Si", "Si", "Si", "Si", "Si", "Si", "Si", "Si", "Si", "Si", "Si", "Si", "Si", "Si", "Si", "Si", "Si", "Si", "Si", "Si", "Si", "Si", "Si", "Si", "Si", "Si", "Si", "Si", "Si", "Si", "Si", "Si", "Si", "Si", "Si", "Si", "Si", "Si", "Si", "Si", "Si", "Si", "Si", "Si", "Si", "Ga", "Pt", "Ga", "Pt", "Pt", "Pt", "Ga", "Ga", "Pt", "Pt", "Ga", "Ga", "Ga", "Ga", "Pt", "Pt", "Ga", "Ga", "Ga", "Ga", "Pt", "Pt", "Pt", "Pt", "Ga", "Ga", "Ga", "Ga", "Ga", "Ga", "Ga", "Ga", "Pt", "Pt", "Pt", "Pt", "Ga", "Ga", "Ga", "Ga", "Pt", "Pt", "Pt", "Pt", "Ga", "Ga", "Ga", "Ga", "Ga", "Ga", "Ga", "Ga", "Pt", "Pt", "Pt", "Pt"], "cartesian_positions_angstrom": [[-6.534, -0.371, -16.114], [-2.146, 0.52, -15.982], [-3.039, 5.289, -16.052], [-7.393, 4.456, -15.933], [-8.84, 0.081, -14.892], [-4.405, 0.933, -14.807], [-4.932, 3.37, -14.679], [-9.353, 2.546, -14.676], [-3.994, -1.721, -14.634], [-8.322, -2.483, -14.576], [-5.592, 5.795, -14.132], [-6.826, 1.308, -13.801], [-6.266, -1.12, -13.758], [-3.451, 7.166, -13.778], [-0.427, 1.812, -13.775], [-2.052, -0.426, -13.677], [-2.892, 4.687, -13.641], [-7.4, 3.666, -13.572], [-5.999, -3.573, -13.629], [-2.84, 2.214, -13.453], [-5.75, 5.572, -11.667], [-2.005, 5.472, -11.499], [-7.661, 2.348, -11.45], [-5.806, -1.132, -11.436], [-7.738, -4.49, -11.436], [-1.911, -1.09, -11.389], [-3.748, 2.185, -11.286], [-7.749, 0.021, -10.756], [-5.708, 3.388, -10.675], [-3.864, 6.649, -10.649], [-5.758, -3.366, -10.66], [-3.868, -0.053, -10.578], [-1.919, 9.988, -10.548], [-1.878, 3.344, -10.488], [-7.712, 0.023, -8.336], [-5.737, 3.354, -8.288], [-3.86, 6.663, -8.273], [-5.759, -3.354, -8.277], [-3.86, -0.012, -8.228], [-9.605, 3.326, -8.206], [-1.883, 3.34, -8.167], [-5.786, 1.124, -7.486], [-7.655, -2.19, -7.469], [-1.929, 7.76, -7.467], [-3.852, -2.233, -7.461], [-7.67, 4.434, -7.46], [-3.831, 4.452, -7.456], [-1.925, 1.101, -7.446], [-7.693, -2.221, -5.104], [-1.923, 7.773, -5.104], [-5.77, 1.11, -5.104], [-7.693, 4.442, -5.104], [-1.923, 1.11, -5.104], [-3.846, 4.442, -5.104], [-3.846, -2.221, -5.104], [-5.77, -1.11, -4.318], [-7.693, 2.221, -4.318], [-3.846, 2.221, -4.318], [-5.77, 5.552, -4.318], [-7.693, -4.442, -4.318], [-1.923, 5.552, -4.318], [-1.923, -1.11, -4.318], [-5.77, -1.11, -1.963], [-7.693, 2.221, -1.963], [-3.846, 2.221, -1.963], [-5.77, 5.552, -1.963], [-7.693, -4.442, -1.963], [-1.923, 5.552, -1.963], [-1.923, -1.11, -1.963], [-3.846, 0.0, -1.178], [-5.77, 3.331, -1.178], [-1.923, 3.331, -1.178], [-3.846, 6.662, -1.178], [-5.77, -3.331, -1.178], [-7.693, 0.0, -1.178], [-1.923, 9.993, -1.178], [-3.846, 0.0, 1.178], [-5.77, 3.331, 1.178], [-1.923, 3.331, 1.178], [-3.846, 6.662, 1.178], [-5.77, -3.331, 1.178], [-7.693, 0.0, 1.178], [-1.923, 9.993, 1.178], [-1.923, 1.11, 1.963], [-3.846, 4.442, 1.963], [-7.693, -2.221, 1.963], [-1.923, 7.773, 1.963], [-3.846, -2.221, 1.963], [-5.77, 1.11, 1.963], [-7.693, 4.442, 1.963], [-1.923, 1.11, 4.318], [-3.846, 4.442, 4.318], [-7.693, -2.221, 4.318], [-1.923, 7.773, 4.318], [-3.846, -2.221, 4.318], [-5.77, 1.11, 4.318], [-7.693, 4.442, 4.318], [-7.693, -4.442, 5.104], [-1.923, 5.552, 5.104], [-5.77, -1.11, 5.104], [-7.693, 2.221, 5.104], [-1.923, -1.11, 5.104], [-3.846, 2.221, 5.104], [-5.77, 5.552, 5.104], [-1.924, -1.098, 7.446], [-5.787, -1.105, 7.458], [-1.949, 5.545, 7.462], [-7.684, -4.422, 7.461], [-3.838, 2.229, 7.472], [-5.809, 5.526, 7.472], [-7.677, 2.204, 7.484], [-3.897, 6.665, 8.182], [-9.602, 3.348, 8.215], [-3.857, 0.0, 8.218], [-7.723, -0.032, 8.274], [-1.907, 3.331, 8.276], [-5.777, -3.304, 8.29], [-5.752, 3.308, 8.326], [-3.91, 6.679, 10.511], [-7.671, -6.608, 10.56], [-3.843, -0.004, 10.566], [-7.747, -0.07, 10.657], [-1.897, 3.346, 10.652], [-5.767, -3.279, 10.679], [-5.72, 3.314, 10.736], [-1.992, 7.806, 11.229], [-1.932, 1.088, 11.391], [-7.659, 4.467, 11.418], [-5.805, 0.987, 11.418], [-3.772, 4.524, 11.462], [-3.813, -2.15, 11.541], [-7.707, -2.239, 11.694], [-3.043, 7.731, 13.4], [-6.23, -0.394, 13.478], [-5.633, -3.184, 13.667], [-2.924, 5.159, 13.632], [-1.876, 0.349, 13.661], [-7.248, 4.386, 13.736], [-2.379, 2.734, 13.797], [-6.708, 1.964, 13.773], [-3.602, -1.845, 13.953], [-7.933, -2.533, 14.184], [-5.175, 5.725, 14.496], [-8.653, -0.086, 14.656], [-7.62, -5.037, 14.618], [-4.231, 0.711, 14.606], [-4.705, 3.161, 14.882], [-9.036, 2.377, 14.868], [-6.175, -1.191, 15.873], [-1.757, -0.701, 15.92], [-2.805, 4.645, 16.051], [-7.006, 3.61, 16.103], [-5.053, 4.855, 17.289], [-4.065, -0.301, 17.044], [-7.413, -5.961, 17.245], [-8.412, -1.08, 17.16], [-3.624, -2.781, 16.96], [-4.498, 2.172, 17.213], [-7.887, -3.56, 16.992], [-8.85, 1.37, 17.219], [-5.481, -4.628, 18.398], [-6.403, 0.342, 18.412], [-2.061, 1.195, 18.311], [-3.095, 6.194, 18.471], [-5.941, -2.206, 18.288], [-6.843, 2.749, 18.457], [-2.558, 3.604, 18.391], [-1.583, -1.372, 18.342], [-9.202, 3.151, 19.629], [-8.232, -1.862, 19.625], [-3.912, -1.072, 19.54], [-4.864, 4.029, 19.675], [-7.199, 4.322, 20.888], [-6.212, -0.668, 20.847], [-1.934, 0.182, 20.793], [-2.832, 5.148, 20.944], [-5.688, -3.248, 20.764], [-6.724, 1.737, 20.911], [-2.357, 2.591, 20.817], [-3.303, 7.567, 20.837], [-7.604, -5.085, 22.062], [-8.585, -0.147, 22.237], [-4.262, 0.748, 22.026], [-5.175, 5.697, 22.263], [-8.05, -2.628, 22.107], [-9.074, 2.265, 22.031], [-4.716, 3.208, 22.124], [-3.728, -1.924, 21.936]]}, "structure_relaxed_in_r2scan": {"lattice_angstrom": [[-1.923, 9.993, 0.0], [-7.693, -6.662, 0.0], [-2.895, -7.052, 39.198]], "species": ["Ga", "Ga", "Ga", "Ga", "Pt", "Pt", "Ga", "Ga", "Ga", "Ga", "Pt", "Ga", "Pt", "Ga", "Pt", "Pt", "Pt", "Pt", "Ga", "Si", "Si", "Si", "Si", "Si", "Si", "Si", "Si", "Si", "Si", "Si", "Si", "Si", "Si", "Si", "Si", "Si", "Si", "Si", "Si", "Si", "Si", "Si", "Si", "Si", "Si", "Si", "Si", "Si", "Si", "Si", "Si", "Si", "Si", "Si", "Si", "Si", "Si", "Si", "Si", "Si", "Si", "Si", "Si", "Si", "Si", "Si", "Si", "Si", "Si", "Si", "Si", "Si", "Si", "Si", "Si", "Si", "Si", "Si", "Si", "Si", "Si", "Si", "Si", "Si", "Si", "Si", "Si", "Si", "Si", "Si", "Si", "Si", "Si", "Si", "Si", "Si", "Si", "Si", "Si", "Si", "Si", "Si", "Si", "Si", "Si", "Si", "Si", "Si", "Si", "Si", "Si", "Si", "Si", "Si", "Si", "Si", "Si", "Si", "Si", "Si", "Si", "Si", "Si", "Si", "Si", "Si", "Si", "Si", "Si", "Si", "Si", "Si", "Ga", "Pt", "Ga", "Pt", "Pt", "Pt", "Ga", "Ga", "Pt", "Pt", "Ga", "Ga", "Ga", "Ga", "Pt", "Pt", "Ga", "Ga", "Ga", "Ga", "Pt", "Pt", "Pt", "Pt", "Ga", "Ga", "Ga", "Ga", "Ga", "Ga", "Ga", "Ga", "Pt", "Pt", "Pt", "Pt", "Ga", "Ga", "Ga", "Ga", "Pt", "Pt", "Pt", "Pt", "Ga", "Ga", "Ga", "Ga", "Ga", "Ga", "Ga", "Ga", "Pt", "Pt", "Pt", "Pt"], "cartesian_positions_angstrom": [[-6.556, -0.331, -16.081], [-2.164, 0.599, -15.908], [-3.083, 5.375, -16.047], [-7.383, 4.548, -15.887], [-8.884, 0.14, -14.847], [-4.446, 0.964, -14.756], [-4.945, 3.392, -14.663], [-9.39, 2.571, -14.612], [-3.992, -1.755, -14.701], [-8.293, -2.425, -14.609], [-5.619, 5.775, -14.08], [-6.845, 1.289, -13.768], [-6.227, -1.142, -13.75], [-3.496, 7.16, -13.688], [-0.488, 1.818, -13.897], [-2.114, -0.463, -13.628], [-2.855, 4.702, -13.649], [-7.413, 3.642, -13.525], [-6.034, -3.598, -13.579], [-2.851, 2.27, -13.48], [-5.734, 5.57, -11.618], [-1.993, 5.466, -11.476], [-7.662, 2.323, -11.412], [-5.806, -1.156, -11.407], [-7.735, -4.526, -11.491], [-1.904, -1.114, -11.347], [-3.744, 2.171, -11.291], [-7.743, 0.002, -10.737], [-5.696, 3.373, -10.671], [-3.854, 6.638, -10.616], [-5.769, -3.392, -10.657], [-3.869, -0.064, -10.584], [-1.914, 9.977, -10.547], [-1.851, 3.319, -10.506], [-7.712, 0.014, -8.323], [-5.736, 3.344, -8.283], [-3.851, 6.658, -8.248], [-5.764, -3.365, -8.274], [-3.859, -0.019, -8.23], [-9.606, 3.32, -8.208], [-1.881, 3.325, -8.18], [-5.784, 1.115, -7.489], [-7.658, -2.202, -7.472], [-1.923, 7.758, -7.462], [-3.854, -2.24, -7.464], [-7.67, 4.425, -7.46], [-3.827, 4.44, -7.459], [-1.924, 1.092, -7.448], [-7.693, -2.221, -5.104], [-1.923, 7.773, -5.104], [-5.77, 1.11, -5.104], [-7.693, 4.442, -5.104], [-1.923, 1.11, -5.104], [-3.846, 4.442, -5.104], [-3.846, -2.221, -5.104], [-5.77, -1.11, -4.318], [-7.693, 2.221, -4.318], [-3.846, 2.221, -4.318], [-5.77, 5.552, -4.318], [-7.693, -4.442, -4.318], [-1.923, 5.552, -4.318], [-1.923, -1.11, -4.318], [-5.77, -1.11, -1.963], [-7.693, 2.221, -1.963], [-3.846, 2.221, -1.963], [-5.77, 5.552, -1.963], [-7.693, -4.442, -1.963], [-1.923, 5.552, -1.963], [-1.923, -1.11, -1.963], [-3.846, 0.0, -1.178], [-5.77, 3.331, -1.178], [-1.923, 3.331, -1.178], [-3.846, 6.662, -1.178], [-5.77, -3.331, -1.178], [-7.693, 0.0, -1.178], [-1.923, 9.993, -1.178], [-3.846, 0.0, 1.178], [-5.77, 3.331, 1.178], [-1.923, 3.331, 1.178], [-3.846, 6.662, 1.178], [-5.77, -3.331, 1.178], [-7.693, 0.0, 1.178], [-1.923, 9.993, 1.178], [-1.923, 1.11, 1.963], [-3.846, 4.442, 1.963], [-7.693, -2.221, 1.963], [-1.923, 7.773, 1.963], [-3.846, -2.221, 1.963], [-5.77, 1.11, 1.963], [-7.693, 4.442, 1.963], [-1.923, 1.11, 4.318], [-3.846, 4.442, 4.318], [-7.693, -2.221, 4.318], [-1.923, 7.773, 4.318], [-3.846, -2.221, 4.318], [-5.77, 1.11, 4.318], [-7.693, 4.442, 4.318], [-7.693, -4.442, 5.104], [-1.923, 5.552, 5.104], [-5.77, -1.11, 5.104], [-7.693, 2.221, 5.104], [-1.923, -1.11, 5.104], [-3.846, 2.221, 5.104], [-5.77, 5.552, 5.104], [-1.927, -1.094, 7.449], [-5.791, -1.101, 7.458], [-1.954, 5.55, 7.464], [-7.687, -4.422, 7.46], [-3.847, 2.226, 7.466], [-5.811, 5.53, 7.473], [-7.68, 2.214, 7.487], [-3.901, 6.669, 8.192], [-9.605, 3.351, 8.221], [-3.86, 0.002, 8.22], [-7.728, -0.021, 8.272], [-1.919, 3.329, 8.253], [-5.78, -3.3, 8.279], [-5.752, 3.312, 8.321], [-3.933, 6.682, 10.526], [-7.668, -6.594, 10.57], [-3.86, 0.005, 10.566], [-7.758, -0.062, 10.659], [-1.92, 3.343, 10.622], [-5.775, -3.273, 10.665], [-5.73, 3.321, 10.73], [-2.002, 7.816, 11.232], [-1.942, 1.098, 11.362], [-7.657, 4.484, 11.406], [-5.811, 1.001, 11.414], [-3.79, 4.516, 11.46], [-3.829, -2.136, 11.545], [-7.738, -2.25, 11.638], [-3.035, 7.713, 13.427], [-6.191, -0.34, 13.491], [-5.603, -3.13, 13.61], [-2.962, 5.174, 13.652], [-1.825, 0.402, 13.641], [-7.28, 4.436, 13.754], [-2.351, 2.768, 13.705], [-6.698, 2.002, 13.785], [-3.554, -1.815, 13.994], [-7.914, -2.492, 14.117], [-5.195, 5.735, 14.56], [-8.649, -0.092, 14.671], [-7.62, -4.973, 14.686], [-4.189, 0.715, 14.61], [-4.674, 3.132, 14.884], [-9.014, 2.368, 14.841], [-6.179, -1.264, 15.876], [-1.764, -0.74, 15.893], [-2.78, 4.599, 16.069], [-6.996, 3.639, 16.101], [-5.045, 4.857, 17.258], [-4.076, -0.328, 16.989], [-7.434, -5.954, 17.202], [-8.411, -1.085, 17.134], [-3.606, -2.78, 16.98], [-4.51, 2.148, 17.21], [-7.904, -3.56, 17.093], [-8.845, 1.367, 17.198], [-5.473, -4.649, 18.388], [-6.395, 0.317, 18.378], [-2.069, 1.17, 18.315], [-3.086, 6.18, 18.453], [-5.94, -2.228, 18.311], [-6.83, 2.733, 18.434], [-2.593, 3.582, 18.419], [-1.558, -1.383, 18.333], [-9.19, 3.122, 19.609], [-8.227, -1.887, 19.613], [-3.887, -1.106, 19.519], [-4.882, 4.043, 19.676], [-7.196, 4.315, 20.884], [-6.172, -0.657, 20.804], [-1.939, 0.19, 20.789], [-2.835, 5.148, 20.914], [-5.666, -3.249, 20.748], [-6.697, 1.749, 20.881], [-2.371, 2.597, 20.824], [-3.308, 7.567, 20.817], [-7.586, -5.108, 22.033], [-8.549, -0.173, 22.073], [-4.253, 0.759, 22.019], [-5.173, 5.69, 22.226], [-8.041, -2.656, 22.107], [-9.034, 2.231, 22.032], [-4.69, 3.234, 22.211], [-3.713, -1.934, 21.944]]}}, {"contact_face": "(10-10)", "contact_strains_percent": [3.1, -2.3], "area_angstrom2": 89.7, "formula": "Ga44Pt32Si112", "electron_barrier_eV": 0.8, "hole_barrier_eV": 0.32, "interface_energy_J_per_m2": 0.78, "k_mesh": [4, 2, 1], "largest_force_eV_per_angstrom": 0.066, "relaxation_settled": true, "thickest_mixed_layer_angstrom": 0.0, "contact_atoms": 76, "contact_atoms_over_3.6_angstrom_from_the_semiconductors": 56, "structure_from_the_learned_potential": {"lattice_angstrom": [[0.0, 6.662, 0.0], [-13.463, -3.331, 0.0], [-3.759, -1.154, 39.365]], "species": ["Ga", "Ga", "Ga", "Ga", "Pt", "Pt", "Pt", "Ga", "Ga", "Ga", "Ga", "Pt", "Ga", "Ga", "Pt", "Pt", "Pt", "Ga", "Pt", "Ga", "Si", "Si", "Si", "Si", "Si", "Si", "Si", "Si", "Si", "Si", "Si", "Si", "Si", "Si", "Si", "Si", "Si", "Si", "Si", "Si", "Si", "Si", "Si", "Si", "Si", "Si", "Si", "Si", "Si", "Si", "Si", "Si", "Si", "Si", "Si", "Si", "Si", "Si", "Si", "Si", "Si", "Si", "Si", "Si", "Si", "Si", "Si", "Si", "Si", "Si", "Si", "Si", "Si", "Si", "Si", "Si", "Si", "Si", "Si", "Si", "Si", "Si", "Si", "Si", "Si", "Si", "Si", "Si", "Si", "Si", "Si", "Si", "Si", "Si", "Si", "Si", "Si", "Si", "Si", "Si", "Si", "Si", "Si", "Si", "Si", "Si", "Si", "Si", "Si", "Si", "Si", "Si", "Si", "Si", "Si", "Si", "Si", "Si", "Si", "Si", "Si", "Si", "Si", "Si", "Si", "Si", "Si", "Si", "Si", "Si", "Si", "Si", "Ga", "Pt", "Ga", "Pt", "Pt", "Pt", "Ga", "Ga", "Pt", "Ga", "Ga", "Ga", "Ga", "Pt", "Pt", "Pt", "Ga", "Ga", "Ga", "Ga", "Ga", "Ga", "Ga", "Ga", "Pt", "Pt", "Pt", "Pt", "Pt", "Pt", "Pt", "Pt", "Ga", "Ga", "Ga", "Ga", "Ga", "Ga", "Ga", "Ga", "Ga", "Ga", "Ga", "Ga", "Pt", "Pt", "Pt", "Pt", "Pt", "Pt", "Pt", "Pt", "Ga", "Ga", "Ga", "Ga"], "cartesian_positions_angstrom": [[-2.183, 5.169, -16.113], [-12.231, -2.407, -16.056], [-8.81, 0.087, -15.994], [-5.737, 2.725, -15.942], [-1.028, 0.533, -14.965], [-4.47, 4.72, -14.941], [-11.182, -0.434, -14.88], [-2.538, 2.56, -14.81], [-6.098, 0.126, -14.793], [-12.865, 1.515, -14.76], [-9.367, 4.174, -14.536], [-7.658, 2.379, -14.015], [-10.118, 1.578, -13.735], [-3.31, 0.006, -13.779], [-1.692, 4.659, -13.703], [-4.722, 2.04, -13.712], [-11.699, 3.472, -13.687], [-0.008, 2.469, -13.661], [-8.455, -0.371, -13.569], [-6.491, 4.534, -13.408], [-7.661, 2.218, -11.585], [-9.558, -1.058, -11.511], [-11.509, 2.37, -11.481], [-3.906, 2.171, -11.464], [-1.893, 5.515, -11.454], [-13.451, -1.075, -11.297], [-5.788, -1.196, -11.256], [-11.491, 0.083, -10.697], [-9.552, 3.376, -10.665], [-7.681, 0.036, -10.617], [-3.824, -0.041, -10.62], [-1.977, 3.31, -10.628], [-13.466, 3.345, -10.602], [-5.785, 3.251, -10.537], [-11.515, 0.038, -8.308], [-9.592, 3.356, -8.29], [-7.695, 0.028, -8.245], [-3.835, -0.022, -8.248], [-1.936, 3.318, -8.254], [-13.448, 3.329, -8.242], [-5.78, 3.305, -8.196], [-11.52, -2.194, -7.489], [-13.459, 1.102, -7.476], [-9.61, 1.141, -7.465], [-7.693, 4.462, -7.459], [-1.916, 1.101, -7.46], [-3.848, 4.427, -7.454], [-5.759, 1.089, -7.446], [-7.693, 4.442, -5.104], [-3.846, 4.442, -5.104], [-5.77, 1.11, -5.104], [0.0, 4.442, -5.104], [-1.923, 1.11, -5.104], [-9.616, 1.11, -5.104], [-11.539, -2.221, -5.104], [-5.77, -1.11, -4.318], [-1.923, 5.552, -4.318], [-3.846, 2.221, -4.318], [-11.539, 2.221, -4.318], [0.0, 2.221, -4.318], [-7.693, 2.221, -4.318], [-9.616, -1.11, -4.318], [-5.77, -1.11, -1.963], [-1.923, 5.552, -1.963], [-3.846, 2.221, -1.963], [-11.539, 2.221, -1.963], [0.0, 2.221, -1.963], [-7.693, 2.221, -1.963], [-9.616, -1.11, -1.963], [-3.846, 0.0, -1.178], [0.0, 6.662, -1.178], [-1.923, 3.331, -1.178], [-9.616, 3.331, -1.178], [-11.539, 0.0, -1.178], [-5.77, 3.331, -1.178], [-7.693, 0.0, -1.178], [-3.846, 0.0, 1.178], [0.0, 6.662, 1.178], [-1.923, 3.331, 1.178], [-9.616, 3.331, 1.178], [-11.539, 0.0, 1.178], [-5.77, 3.331, 1.178], [-7.693, 0.0, 1.178], [-1.923, 1.11, 1.963], [-11.539, -2.221, 1.963], [0.0, 4.442, 1.963], [-7.693, 4.442, 1.963], [-9.616, 1.11, 1.963], [-3.846, 4.442, 1.963], [-5.77, 1.11, 1.963], [-1.923, 1.11, 4.318], [-11.539, -2.221, 4.318], [0.0, 4.442, 4.318], [-7.693, 4.442, 4.318], [-9.616, 1.11, 4.318], [-3.846, 4.442, 4.318], [-5.77, 1.11, 4.318], [0.0, 2.221, 5.104], [-9.616, -1.11, 5.104], [-11.539, 2.221, 5.104], [-5.77, -1.11, 5.104], [-7.693, 2.221, 5.104], [-1.923, 5.552, 5.104], [-3.846, 2.221, 5.104], [-5.785, -1.088, 7.448], [-7.693, 2.237, 7.455], [-9.623, -1.102, 7.461], [-3.85, 2.198, 7.461], [-1.928, 5.52, 7.466], [-11.545, 2.231, 7.477], [-0.019, 2.198, 7.491], [-5.76, 3.358, 8.197], [-11.551, 0.004, 8.244], [-7.707, 0.024, 8.251], [-9.604, 3.344, 8.257], [-3.846, -0.032, 8.245], [-1.951, 3.304, 8.291], [-0.025, 6.627, 8.311], [-5.753, 3.41, 10.539], [-11.535, -0.015, 10.602], [-7.715, 0.041, 10.622], [-9.564, 3.353, 10.63], [-3.858, -0.038, 10.615], [-1.988, 3.289, 10.667], [-0.049, 6.579, 10.699], [-5.751, 1.196, 11.258], [-11.553, -2.257, 11.299], [-9.647, 1.148, 11.458], [-7.632, 4.491, 11.465], [-0.029, 4.293, 11.486], [-1.985, 1.058, 11.51], [-3.881, 4.443, 11.59], [-5.049, 2.129, 13.41], [-3.079, 0.385, 13.574], [-11.542, -2.457, 13.664], [-6.832, 4.621, 13.712], [-13.311, -0.131, 13.694], [-9.854, 2.013, 13.701], [-8.235, -0.002, 13.79], [-1.429, 5.093, 13.742], [-3.893, 4.289, 14.016], [-2.177, 2.498, 14.548], [-12.14, 1.824, 14.764], [-5.445, -0.125, 14.79], [-9.015, 4.111, 14.814], [-0.361, 0.44, 14.893], [-7.075, 1.95, 14.942], [-10.525, -0.52, 14.97], [-5.816, 3.945, 15.947], [-2.744, -0.075, 15.999], [-12.787, -0.909, 16.065], [-9.369, 1.507, 16.113], [-3.144, 3.786, 16.939], [-13.207, 2.941, 17.222], [-6.435, 1.192, 17.253], [-9.821, -1.274, 17.281], [-1.56, 1.862, 17.253], [-11.614, 1.021, 17.29], [-4.822, -0.728, 17.34], [-8.202, 3.469, 17.277], [-5.433, 3.274, 18.412], [-2.058, 5.778, 18.372], [-8.796, 0.774, 18.505], [-12.175, -1.678, 18.482], [-3.787, 1.393, 18.486], [-0.477, 3.844, 18.507], [-7.174, -1.152, 18.463], [-10.533, 3.042, 18.505], [-4.213, 5.162, 19.691], [-0.926, 1.096, 19.684], [-7.658, 2.762, 19.684], [-11.099, 0.36, 19.68], [-4.772, 2.473, 20.866], [-1.365, 5.002, 20.861], [-8.131, 0.007, 20.899], [-11.521, -2.542, 20.885], [-3.13, 0.535, 20.89], [-13.249, -0.262, 20.995], [-6.511, 4.746, 20.86], [-9.875, 2.242, 20.959], [-7.107, 2.047, 22.089], [-3.69, 4.495, 22.081], [-10.485, -0.421, 22.03], [-0.29, 0.325, 22.116], [-5.484, 0.128, 22.088], [-2.092, 2.576, 22.154], [-8.866, 4.323, 22.111], [-12.165, 1.73, 22.427]]}, "structure_relaxed_in_r2scan": {"lattice_angstrom": [[0.0, 6.662, 0.0], [-13.463, -3.331, 0.0], [-3.737, -1.188, 39.289]], "species": ["Ga", "Ga", "Ga", "Ga", "Pt", "Pt", "Pt", "Ga", "Ga", "Ga", "Ga", "Pt", "Ga", "Ga", "Pt", "Pt", "Pt", "Ga", "Pt", "Ga", "Si", "Si", "Si", "Si", "Si", "Si", "Si", "Si", "Si", "Si", "Si", "Si", "Si", "Si", "Si", "Si", "Si", "Si", "Si", "Si", "Si", "Si", "Si", "Si", "Si", "Si", "Si", "Si", "Si", "Si", "Si", "Si", "Si", "Si", "Si", "Si", "Si", "Si", "Si", "Si", "Si", "Si", "Si", "Si", "Si", "Si", "Si", "Si", "Si", "Si", "Si", "Si", "Si", "Si", "Si", "Si", "Si", "Si", "Si", "Si", "Si", "Si", "Si", "Si", "Si", "Si", "Si", "Si", "Si", "Si", "Si", "Si", "Si", "Si", "Si", "Si", "Si", "Si", "Si", "Si", "Si", "Si", "Si", "Si", "Si", "Si", "Si", "Si", "Si", "Si", "Si", "Si", "Si", "Si", "Si", "Si", "Si", "Si", "Si", "Si", "Si", "Si", "Si", "Si", "Si", "Si", "Si", "Si", "Si", "Si", "Si", "Si", "Ga", "Pt", "Ga", "Pt", "Pt", "Pt", "Ga", "Ga", "Pt", "Ga", "Ga", "Ga", "Ga", "Pt", "Pt", "Pt", "Ga", "Ga", "Ga", "Ga", "Ga", "Ga", "Ga", "Ga", "Pt", "Pt", "Pt", "Pt", "Pt", "Pt", "Pt", "Pt", "Ga", "Ga", "Ga", "Ga", "Ga", "Ga", "Ga", "Ga", "Ga", "Ga", "Ga", "Ga", "Pt", "Pt", "Pt", "Pt", "Pt", "Pt", "Pt", "Pt", "Ga", "Ga", "Ga", "Ga"], "cartesian_positions_angstrom": [[-2.213, 5.195, -16.11], [-12.268, -2.351, -16.011], [-8.849, 0.106, -15.974], [-5.716, 2.754, -15.913], [-1.04, 0.584, -14.904], [-4.448, 4.733, -14.896], [-11.189, -0.388, -14.846], [-2.591, 2.578, -14.755], [-6.122, 0.112, -14.772], [-12.867, 1.559, -14.73], [-9.354, 4.153, -14.562], [-7.633, 2.35, -14.031], [-10.075, 1.58, -13.711], [-3.296, 0.02, -13.724], [-1.694, 4.693, -13.695], [-4.757, 1.997, -13.654], [-11.661, 3.468, -13.636], [-0.05, 2.569, -13.673], [-8.47, -0.416, -13.549], [-6.498, 4.533, -13.426], [-7.642, 2.209, -11.575], [-9.562, -1.076, -11.474], [-11.512, 2.358, -11.448], [-3.896, 2.164, -11.423], [-1.871, 5.504, -11.436], [-13.441, -1.09, -11.304], [-5.776, -1.19, -11.258], [-11.485, 0.069, -10.7], [-9.539, 3.356, -10.665], [-7.669, 0.033, -10.609], [-3.81, -0.056, -10.618], [-1.963, 3.294, -10.62], [-13.463, 3.34, -10.589], [-5.778, 3.254, -10.533], [-11.518, 0.028, -8.303], [-9.589, 3.347, -8.283], [-7.698, 0.026, -8.235], [-3.837, -0.024, -8.243], [-1.936, 3.316, -8.249], [-13.455, 3.324, -8.23], [-5.78, 3.31, -8.191], [-11.52, -2.206, -7.492], [-13.459, 1.095, -7.476], [-9.615, 1.132, -7.464], [-7.694, 4.458, -7.46], [-1.92, 1.098, -7.459], [-3.846, 4.424, -7.454], [-5.76, 1.089, -7.451], [-7.693, 4.442, -5.104], [-3.846, 4.442, -5.104], [-5.77, 1.11, -5.104], [0.0, 4.442, -5.104], [-1.923, 1.11, -5.104], [-9.616, 1.11, -5.104], [-11.539, -2.221, -5.104], [-5.77, -1.11, -4.318], [-1.923, 5.552, -4.318], [-3.846, 2.221, -4.318], [-11.539, 2.221, -4.318], [0.0, 2.221, -4.318], [-7.693, 2.221, -4.318], [-9.616, -1.11, -4.318], [-5.77, -1.11, -1.963], [-1.923, 5.552, -1.963], [-3.846, 2.221, -1.963], [-11.539, 2.221, -1.963], [0.0, 2.221, -1.963], [-7.693, 2.221, -1.963], [-9.616, -1.11, -1.963], [-3.846, 0.0, -1.178], [0.0, 6.662, -1.178], [-1.923, 3.331, -1.178], [-9.616, 3.331, -1.178], [-11.539, 0.0, -1.178], [-5.77, 3.331, -1.178], [-7.693, 0.0, -1.178], [-3.846, 0.0, 1.178], [0.0, 6.662, 1.178], [-1.923, 3.331, 1.178], [-9.616, 3.331, 1.178], [-11.539, 0.0, 1.178], [-5.77, 3.331, 1.178], [-7.693, 0.0, 1.178], [-1.923, 1.11, 1.963], [-11.539, -2.221, 1.963], [0.0, 4.442, 1.963], [-7.693, 4.442, 1.963], [-9.616, 1.11, 1.963], [-3.846, 4.442, 1.963], [-5.77, 1.11, 1.963], [-1.923, 1.11, 4.318], [-11.539, -2.221, 4.318], [0.0, 4.442, 4.318], [-7.693, 4.442, 4.318], [-9.616, 1.11, 4.318], [-3.846, 4.442, 4.318], [-5.77, 1.11, 4.318], [0.0, 2.221, 5.104], [-9.616, -1.11, 5.104], [-11.539, 2.221, 5.104], [-5.77, -1.11, 5.104], [-7.693, 2.221, 5.104], [-1.923, 5.552, 5.104], [-3.846, 2.221, 5.104], [-5.782, -1.088, 7.453], [-7.696, 2.238, 7.456], [-9.621, -1.098, 7.462], [-3.846, 2.205, 7.462], [-1.925, 5.53, 7.467], [-11.545, 2.238, 7.479], [-0.019, 2.206, 7.495], [-5.761, 3.352, 8.195], [-11.547, 0.009, 8.237], [-7.705, 0.024, 8.249], [-9.605, 3.347, 8.257], [-3.842, -0.025, 8.238], [-1.95, 3.314, 8.289], [-0.024, 6.635, 8.31], [-5.763, 3.409, 10.538], [-11.542, -0.008, 10.597], [-7.731, 0.056, 10.628], [-9.578, 3.369, 10.632], [-3.873, -0.032, 10.612], [-2.001, 3.307, 10.675], [-0.058, 6.595, 10.71], [-5.764, 1.191, 11.266], [-11.563, -2.24, 11.314], [-9.67, 1.158, 11.449], [-7.644, 4.5, 11.434], [-0.028, 4.306, 11.462], [-1.984, 1.077, 11.486], [-3.9, 4.455, 11.581], [-5.059, 2.14, 13.437], [-3.079, 0.433, 13.569], [-11.505, -2.544, 13.688], [-6.798, 4.68, 13.671], [-13.354, -0.114, 13.658], [-9.856, 1.988, 13.706], [-8.256, -0.002, 13.745], [-1.48, 5.1, 13.733], [-3.922, 4.323, 14.036], [-2.2, 2.527, 14.584], [-12.145, 1.795, 14.752], [-5.429, -0.097, 14.794], [-8.965, 4.103, 14.777], [-0.364, 0.408, 14.871], [-7.102, 1.948, 14.92], [-10.516, -0.563, 14.929], [-5.835, 3.931, 15.935], [-2.712, -0.082, 15.999], [-12.752, -0.956, 16.037], [-9.344, 1.491, 16.128], [-3.173, 3.78, 16.996], [-13.226, 2.944, 17.223], [-6.435, 1.189, 17.224], [-9.854, -1.275, 17.268], [-1.566, 1.889, 17.192], [-11.609, 1.04, 17.216], [-4.781, -0.741, 17.302], [-8.176, 3.521, 17.23], [-5.452, 3.238, 18.411], [-2.056, 5.754, 18.382], [-8.783, 0.735, 18.485], [-12.206, -1.685, 18.465], [-3.766, 1.38, 18.474], [-0.445, 3.845, 18.47], [-7.137, -1.159, 18.442], [-10.51, 3.035, 18.464], [-4.213, 5.132, 19.694], [-0.918, 1.087, 19.66], [-7.65, 2.752, 19.659], [-11.087, 0.374, 19.626], [-4.786, 2.468, 20.854], [-1.389, 4.988, 20.848], [-8.163, -0.001, 20.874], [-11.532, -2.538, 20.848], [-3.091, 0.527, 20.856], [-13.24, -0.251, 20.938], [-6.518, 4.769, 20.831], [-9.847, 2.266, 20.909], [-7.119, 1.978, 22.084], [-3.685, 4.462, 22.1], [-10.516, -0.417, 22.021], [-0.269, 0.28, 22.125], [-5.443, 0.114, 22.05], [-2.069, 2.558, 22.096], [-8.862, 4.314, 22.095], [-12.125, 1.722, 22.326]]}}], "notes_on_the_results": {"notes": ["the search could add or remove atoms at the chemical potentials given, as if from a reservoir, and the interface energy includes what that gained; had the two crystals been their only source, with pure elements left over, the same cells would give 1.01 J/m², or less if those elements reacted in turn"]}, "run_times": ["structure search with the learned potential PET-MAD, 4 runs (101 to 188 atoms): 514 to 1,351 s each on 16 vCPUs (AMD EPYC).", "r²SCAN relaxation in our DFT code, 4 runs (101 to 188 atoms): 66 to 188 s each on 16 vCPUs (AMD EPYC).", "r²SCAN single point in our DFT code (101 atoms): 206 s on 16 vCPUs (AMD EPYC).", "r²SCAN single point in our DFT code, 2 runs (185 to 188 atoms): 123 to 502 s each on 16 vCPUs (AMD EPYC).", "r²SCAN single point in our DFT code (188 atoms): 126 s on 60 vCPUs (AMD EPYC)."]}